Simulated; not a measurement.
{"material": "amorphous SiO₂/largely crystalline HfO₂ with an oxide layer of 75% Ba and 25% Ga", "family": "dipole layers between amorphous silica and largely crystalline hafnia", "design": {"dopant": "Ba", "codopant": "Ga", "share": 25}, "added_cations_1e14_per_cm2": {"Ba": 5.44, "Ga": 1.81}, "method": "Learned potentials made this structure. NEP89 quenched the two films, and PET-MAD relaxed them, and then, with every mass set to 25 u, melted the middle of the stack at 5000 K, held it at 3200 K for 4.5 ps, cooled it to 1400 K in 9 ps and then to 100 K, and relaxed it. r²SCAN at 500 eV (PAW, Γ point, dipole correction) then relaxed it for up to 12 steps, towards 0.12 eV/Å. Atoms tagged 0 stayed where the potentials put them, and those tagged 2 moved as one body. The undoped stacks' and crystalline oxides' values were calculated beforehand in the DFT code, with the same PAW files. A threshold shift is the vacuum step of a blank, which is the same stack with a layer of HfO₂, less this stack's.", "check_against_measurements": "This method missed its check: for six elements, differences between mean shifts were 0.32 V off, where 0.25 was allowed and predicting no change gives 0.44. That supports a large change's direction, and not its size. The other quantities are unchecked. No measured shift was compared for Ba. No measured shift was compared for Ga.", "limits": "There is no silicon channel, gate metal or fixed charge, and the layer was put at the interface by hand. The potentials have no explicit long-range electrostatics. PET-MAD's energies favour large dipoles more than r²SCAN's do, so it probably exaggerates differences between layers. The slab's free faces can set its gap. The melt's height is fixed by an assumed volume for each oxide, which the added thickness mostly repeats.", "note": "This is one small glass. Its step scatters from glass to glass by 0.6 to 1.2 V, depending on the layer, so only the mean of many is a prediction. A state's shares are as the DFT code divides it among the atoms, and another division would give other shares.", "zero_of_the_shifts": "The blank only adds HfO₂ to HfO₂, which should shift nothing, yet its vacuum step lies 0.26 ± 0.05 V from that of the stack with no layer, for an unknown cause. So the zero of these shifts is unsure by about that much, and those from the blank were mostly more negative than the measured ones.", "threshold_shift_of_all_cells_V": {"mean": -0.986, "standard_error": 0.088, "cells": 128, "mean_from_the_stack_with_no_layer": -0.721}, "r2SCAN": {"vacuum_step_hafnia_less_silica_eV": -0.083, "slab_gap_eV": 3.914, "highest_filled_state_shares": {"O": 0.9, "Si": 0.0, "Hf": 0.03, "Ga": 0.0, "Ba": 0.07}, "lowest_empty_state_shares": {"O": 0.65, "Si": 0.19, "Hf": 0.06, "Ga": 0.03, "Ba": 0.07}, "threshold_shift_V": -1.335, "largest_force_left_eV_per_angstrom": 0.069, "dopants": {"Ba": {"effective_coordination_number": 5.26, "oxygen_bond_angstrom": 2.661, "share_of_its_oxygens_on_Si": 0.58, "share_of_its_oxygens_on_Hf": 0.45}, "Ga": {"effective_coordination_number": 3.96, "oxygen_bond_angstrom": 1.846, "share_of_its_oxygens_on_Si": 0.5, "share_of_its_oxygens_on_Hf": 0.5}}, "Si_O_Si_bridges": 44, "oxygens_on_one_Si": 9, "O_O_bonds": 0}, "structure_from_the_learned_potentials": {"cell_angstrom": [10.5, 10.5, 29.0], "elements": "O O O O O O Si O O O O O Si Si O O Si O O Si O O Si Si O O O Si O Si Si O O O O O Si O O O Si O O Si Si Si O Si Si Si Si Si O O Si Si O O O O O Si O O Si O O O O O O O Hf O Hf Hf O Hf Hf Hf O Hf O O O O O O O Hf Hf O Hf Hf O O O O Hf O O O Hf O O O O Hf O O O O O Hf O O O Hf Hf Hf O Hf O O O Hf Hf O O O O O O O O O O Hf Hf O O O Hf O O Ga O Ba Ba O Ba O O O Ba O O Ga Ba Ba O", "tags": "11011101000011110100001111110101011001101010001011111001111110011000000121112121222212212121211121221121211211122111211112222122112212222121112211111111111111111", "positions_angstrom": [[6.758, 1.384, 11.557], [2.662, 9.869, 12.53], [5.738, 10.232, 6.128], [7.61, 0.352, 14.051], [3.104, 2.599, 14.734], [2.406, 5.374, 12.611], [6.43, 6.566, 7.357], [0.087, 6.029, 11.574], [1.25, 0.537, 7.242], [0.655, 1.933, 5.121], [3.642, 8.702, 6.567], [6.142, 5.999, 8.878], [4.382, 2.73, 13.727], [5.227, 6.96, 9.9], [10.045, 1.392, 8.935], [9.099, 1.706, 12.443], [0.728, 7.141, 7.758], [2.37, 1.933, 9.162], [9.621, 7.134, 5.211], [8.644, 1.46, 8.096], [10.139, 5.967, 7.515], [3.02, 0.403, 5.449], [4.03, 5.676, 12.583], [0.204, 1.922, 12.538], [6.236, 8.043, 10.529], [4.883, 2.019, 9.673], [8.879, 7.599, 10.443], [1.241, 4.826, 11.582], [0.461, 9.756, 5.016], [7.862, 0.609, 12.462], [0.999, 1.764, 8.278], [4.513, 6.036, 11.042], [2.16, 6.698, 7.105], [0.846, 7.31, 9.349], [6.459, 3.857, 10.755], [4.944, 6.432, 6.642], [1.363, 0.512, 5.625], [7.584, 2.242, 9.072], [7.53, 7.169, 12.69], [7.773, 0.113, 7.87], [3.636, 0.709, 9.54], [8.379, 9.39, 5.699], [5.682, 2.441, 14.691], [7.14, 9.61, 6.756], [4.124, 10.233, 6.506], [3.674, 7.267, 7.277], [4.502, 10.408, 10.792], [10.28, 2.947, 6.106], [10.471, 7.427, 10.705], [7.646, 8.126, 11.416], [1.597, 9.98, 11.287], [6.407, 2.353, 10.249], [1.806, 4.526, 10.167], [0.056, 8.493, 7.162], [9.87, 8.713, 5.709], [4.15, 0.044, 12.364], [0.836, 0.907, 11.479], [0.585, 8.712, 11.49], [4.622, 4.197, 13.085], [0.428, 3.533, 12.273], [0.764, 1.508, 13.991], [9.252, 5.818, 6.159], [8.962, 2.128, 6.644], [8.066, 9.667, 11.749], [1.655, 2.001, 15.267], [9.746, 4.379, 5.515], [3.961, 7.389, 8.872], [6.796, 8.162, 7.42], [7.65, 5.815, 6.564], [4.055, 0.388, 8.0], [0.745, 3.134, 7.421], [2.315, 10.094, 9.854], [5.148, 6.88, 22.454], [8.617, 2.361, 20.254], [4.952, 0.652, 18.302], [6.955, 3.852, 16.695], [5.147, 2.996, 23.927], [6.99, 8.357, 19.915], [3.397, 4.292, 23.557], [1.674, 0.63, 18.486], [1.648, 2.996, 23.93], [6.899, 9.543, 23.555], [10.398, 0.513, 22.169], [6.898, 3.042, 21.973], [8.199, 5.331, 16.156], [5.15, 8.248, 23.925], [5.147, 0.188, 23.979], [10.409, 7.236, 18.514], [3.396, 3.041, 21.972], [1.606, 5.988, 18.611], [3.398, 9.542, 23.555], [8.522, 9.619, 19.648], [6.895, 4.292, 23.557], [10.49, 3.196, 19.859], [5.145, 7.161, 20.346], [1.586, 4.439, 20.081], [3.398, 0.514, 22.165], [5.808, 10.48, 16.531], [8.646, 6.878, 22.455], [10.401, 8.293, 21.969], [0.108, 2.072, 18.191], [6.419, 2.208, 18.017], [10.398, 9.54, 23.556], [1.614, 1.9, 20.272], [3.399, 5.765, 22.168], [3.388, 1.974, 18.301], [5.136, 1.823, 20.27], [1.647, 6.878, 22.453], [5.394, 9.668, 19.6], [8.571, 2.7, 16.228], [7.313, 4.608, 18.553], [8.648, 8.247, 23.926], [8.647, 0.189, 23.984], [6.743, 3.104, 19.852], [3.293, 4.715, 18.284], [1.686, 9.742, 20.109], [10.399, 3.04, 21.975], [8.644, 6.47, 17.772], [10.376, 8.697, 19.833], [3.341, 3.324, 19.812], [3.316, 9.911, 18.179], [5.149, 1.629, 22.454], [3.399, 8.291, 21.97], [1.647, 5.438, 23.98], [5.147, 5.438, 23.982], [5.066, 5.889, 18.601], [1.648, 1.628, 22.457], [8.649, 2.998, 23.93], [0.218, 9.809, 18.083], [3.482, 7.191, 18.347], [8.644, 5.438, 23.983], [6.896, 5.764, 22.167], [1.751, 7.211, 20.299], [6.901, 8.293, 21.97], [1.647, 8.247, 23.924], [6.9, 0.516, 22.167], [1.649, 0.188, 23.982], [3.419, 8.579, 19.811], [10.397, 4.292, 23.559], [6.727, 7.232, 18.219], [5.123, 4.406, 20.013], [5.446, 5.219, 16.659], [8.65, 1.63, 22.458], [10.395, 5.764, 22.169], [1.407, 6.342, 16.668], [5.96, 0.576, 14.82], [8.579, 7.076, 20.317], [3.716, 4.14, 8.84], [6.486, 7.647, 15.05], [4.059, 1.675, 12.573], [8.069, 4.618, 12.35], [1.718, 0.786, 16.295], [4.424, 6.7, 13.709], [8.747, 8.003, 16.522], [0.727, 8.556, 15.909], [5.077, 10.007, 13.575], [1.025, 3.397, 15.818], [10.089, 3.415, 16.906], [3.105, 5.146, 15.558], [8.528, 0.292, 17.259], [10.146, 4.666, 18.309]]}, "structure_after_r2SCAN": {"cell_angstrom": [10.5, 10.5, 29.0], "elements": "O O O O O O Si O O O O O Si Si O O Si O O Si O O Si Si O O O Si O Si Si O O O O O Si O O O Si O O Si Si Si O Si Si Si Si Si O O Si Si O O O O O Si O O Si O O O O O O O Hf O Hf Hf O Hf Hf Hf O Hf O O O O O O O Hf Hf O Hf Hf O O O O Hf O O O Hf O O O O Hf O O O O O Hf O O O Hf Hf Hf O Hf O O O Hf Hf O O O O O O O O O O Hf Hf O O O Hf O O Ga O Ba Ba O Ba O O O Ba O O Ga Ba Ba O", "tags": "11011101000011110100001111110101011001101010001011111001111110011000000121112121222212212121211121221121211211122111211112222122112212222121112211111111111111111", "positions_angstrom": [[6.598, 1.442, 11.488], [2.469, 10.112, 12.505], [5.738, 10.232, 6.128], [7.385, 0.643, 14.032], [2.814, 3.074, 14.634], [2.235, 5.435, 12.354], [6.43, 6.566, 7.357], [-0.088, 6.152, 11.449], [1.25, 0.537, 7.242], [0.655, 1.933, 5.121], [3.642, 8.702, 6.567], [6.142, 5.999, 8.878], [4.126, 3.068, 13.674], [5.23, 6.992, 9.862], [10.045, 1.379, 8.914], [8.944, 1.784, 12.32], [0.728, 7.141, 7.758], [2.363, 1.983, 9.154], [9.621, 7.134, 5.211], [8.644, 1.46, 8.096], [10.139, 5.967, 7.515], [3.02, 0.403, 5.449], [3.823, 5.883, 12.424], [0.034, 2.064, 12.288], [6.164, 8.151, 10.452], [4.868, 2.096, 9.571], [8.8, 7.843, 10.324], [1.045, 4.945, 11.327], [0.461, 9.756, 5.016], [7.686, 0.734, 12.434], [0.999, 1.764, 8.278], [4.47, 6.061, 10.936], [2.16, 6.698, 7.105], [0.817, 7.412, 9.331], [6.438, 3.927, 10.717], [4.944, 6.432, 6.642], [1.363, 0.512, 5.625], [7.584, 2.268, 9.047], [7.439, 7.203, 12.565], [7.773, 0.113, 7.87], [3.604, 0.784, 9.511], [8.379, 9.39, 5.699], [5.423, 2.779, 14.617], [7.14, 9.61, 6.756], [4.124, 10.233, 6.506], [3.674, 7.267, 7.277], [4.376, 10.603, 10.844], [10.28, 2.947, 6.106], [10.367, 7.568, 10.627], [7.565, 8.22, 11.35], [1.484, 10.098, 11.198], [6.374, 2.438, 10.185], [1.602, 4.67, 9.901], [0.056, 8.493, 7.162], [9.87, 8.713, 5.709], [3.935, 0.32, 12.377], [0.669, 1.005, 11.283], [0.498, 8.822, 11.444], [4.488, 4.505, 13.044], [0.202, 3.654, 11.955], [0.65, 1.785, 13.739], [9.252, 5.818, 6.159], [8.962, 2.128, 6.644], [7.904, 9.737, 11.853], [1.316, 2.499, 15.037], [9.746, 4.379, 5.515], [3.961, 7.389, 8.872], [6.796, 8.162, 7.42], [7.65, 5.815, 6.564], [4.055, 0.388, 8.0], [0.745, 3.134, 7.421], [2.272, 10.14, 9.801], [4.648, 7.636, 22.15], [8.139, 3.057, 19.954], [4.495, 1.334, 18.103], [6.505, 4.49, 16.441], [4.647, 3.752, 23.623], [6.485, 9.05, 19.604], [2.897, 5.048, 23.253], [1.205, 1.298, 18.252], [1.148, 3.752, 23.625], [6.399, 10.299, 23.25], [9.898, 1.269, 21.864], [6.397, 3.798, 21.668], [7.695, 6.006, 15.862], [4.65, 9.004, 23.621], [4.647, 0.944, 23.675], [9.948, 7.896, 18.218], [2.896, 3.797, 21.668], [1.137, 6.68, 18.3], [2.898, 10.298, 23.25], [8.023, 10.298, 19.339], [6.395, 5.048, 23.253], [10.0, 3.894, 19.54], [4.638, 7.857, 20.032], [1.08, 5.152, 19.75], [2.898, 1.27, 21.861], [5.452, 10.995, 16.482], [8.146, 7.634, 22.151], [9.901, 9.048, 21.664], [-0.355, 2.747, 17.87], [5.98, 2.881, 17.749], [9.898, 10.296, 23.252], [1.114, 2.626, 19.978], [2.899, 6.521, 21.864], [2.915, 2.661, 18.028], [4.646, 2.554, 19.98], [1.147, 7.634, 22.148], [4.9, 10.373, 19.417], [8.13, 3.397, 15.825], [6.891, 5.281, 18.274], [8.148, 9.003, 23.622], [8.147, 0.945, 23.68], [6.27, 3.817, 19.566], [2.807, 5.396, 17.967], [1.19, 10.443, 19.856], [9.898, 3.796, 21.671], [8.177, 7.119, 17.514], [9.881, 9.371, 19.534], [2.854, 4.031, 19.506], [2.864, 10.606, 17.956], [4.649, 2.385, 22.15], [2.899, 9.047, 21.666], [1.147, 6.194, 23.676], [4.647, 6.194, 23.677], [4.565, 6.589, 18.287], [1.147, 2.384, 22.152], [8.149, 3.753, 23.626], [-0.247, 10.465, 17.815], [2.976, 7.883, 18.035], [8.144, 6.194, 23.679], [6.396, 6.52, 21.863], [1.258, 7.92, 19.997], [6.401, 9.049, 21.665], [1.147, 9.002, 23.62], [6.4, 1.272, 21.863], [1.148, 0.943, 23.678], [2.922, 9.268, 19.532], [9.896, 5.048, 23.255], [6.238, 7.885, 17.922], [4.641, 5.115, 19.682], [4.978, 5.818, 16.368], [8.15, 2.385, 22.154], [9.895, 6.52, 21.865], [0.907, 6.932, 16.337], [5.713, 0.942, 14.762], [8.091, 7.778, 19.998], [3.691, 4.218, 8.843], [6.156, 8.024, 14.793], [3.816, 1.958, 12.552], [7.892, 4.663, 12.563], [1.299, 1.354, 16.124], [4.058, 7.062, 13.424], [8.284, 8.642, 16.272], [0.226, 9.182, 15.628], [4.846, 10.299, 13.594], [0.549, 3.893, 15.378], [9.666, 4.052, 16.552], [2.615, 5.702, 15.274], [8.107, 0.978, 17.012], [9.659, 5.315, 17.941]]}, "run_times": ["melt and quench of 2 cells with the learned potential PET-MAD, 64 runs (161 atoms): 2,061 to 5,702 s each on 4 vCPUs (AMD EPYC, Intel Xeon).", "r²SCAN relaxation, 128 runs (161 atoms): 118 to 1,322 s each on 16 vCPUs (AMD EPYC, Intel Xeon).", "HSE06 single point, 4 runs (161 atoms): 533 to 965 s each on 16 vCPUs (AMD EPYC, Intel Xeon)."]}